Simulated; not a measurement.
{"material": "amorphous Sc₀.₆B₀.₄O₁.₅ on GaN", "family": "amorphous insulators on GaN and silicon carbide", "design": {"channel": "GaN", "host": "Sc", "guest": "B", "share": 0.4, "nitrogen": 0}, "what": "one cell of amorphous Sc₀.₆B₀.₄O₁.₅", "formula": "Sc28B18O69", "method": "Quenched from the melt with the learned potential PET-MAD, which also gave the vibrations, and relaxed with its cell in r²SCAN (our DFT code). The gap with vibrations is from one snapshot, so its difference from the gap at rest is noisy. A gap is at Γ. It passes over one filled level for every 20 anions, and up to as many empty ones that are spread over fewer than ten atoms. The optical permittivity is from r²SCAN in VASP.", "check_against_measurements": {"summary": "Barriers for holes were compared with 18 photoemission values from three groups, mostly of simple oxides on GaN. A change of insulator within one group's values was 0.63 eV off, against 1.03 eV for predicting no change, but among the metal oxides alone it was hardly better than predicting no change. Barriers for electrons failed the same check (1.6 eV off, no better than no change), and oxynitrides, the interface's own dipole and the other properties are unchecked.", "properties": {"barrier for holes": {"bar": "missed, with an error in a change of 0.63 eV, where 0.5 was allowed and predicting no change gives 1.03", "least_change_taken_as_resolved": "0.65 eV"}}, "failed": {"barrier for electrons": "an error in a change of 1.63 eV, against a bar of 0.50 and 1.60 for predicting no change"}}, "known_limit": "Against 12 measured cases on GaN and SiC, ten of this method's conduction edges were within about 0.8 eV, as often high as low. MgO's was about 3 eV too low, and that of an oxide of Al and Ti 1.5 eV too high. So a change in the barrier for electrons between insulators was no better than predicting none.", "caveats": ["By our own rule, a cell is partly crystallised if its cations' strongest Bragg peak is over half a perfect crystal's. Glassy ones have 0.15 to 0.4 of it, and some lie between.", "The hybrid's gaps of these glasses can miss those of real films by about 2 eV either way. Silica's is 9.9 eV against a measured 8.9 (Afanas'ev and Stesmans, 2000), and MgO's barriers on GaN are 2.3 eV for holes and 0.1 for electrons, against a measured 1.2 and 2.8 (Supardan and colleagues, 2019)."], "quench_ps": 14.4, "partly_crystallised": false, "density_g_cm3": 2.857, "optical_permittivity_zz": 3.196, "gap_ev": {"r2scan": 4.517, "hse06": 5.868, "dielectric_dependent_pbe0": 7.334, "dielectric_dependent_pbe0_with_vibrations": 6.836}, "cations": {"B": {"anions_around": 3.0, "median_bond_angstrom": 1.372}, "Sc": {"anions_around": 6.143, "median_bond_angstrom": 2.129}}, "largest_force_left_ev_angstrom": 0.025, "structure_from_learned_potential": {"lattice_angstrom": [[11.461, 0.0, 0.0], [0.0, 11.461, 0.0], [0.0, 0.0, 11.461]], "sites_fractional": [["O", 0.5206, 0.1406, 0.7668], ["Sc", 0.7733, 0.3329, 0.299], ["Sc", 0.2084, 0.8677, 0.8931], ["O", 0.9156, 0.8986, 0.5128], ["O", 0.7429, 0.785, 0.6387], ["O", 0.6351, 0.4407, 0.9128], ["O", 0.8235, 0.7685, 0.3907], ["Sc", 0.7802, 0.2004, 0.0625], ["O", 0.5968, 0.5664, 0.4935], ["O", 0.8171, 0.0175, 0.146], ["O", 0.8839, 0.1881, 0.2273], ["O", 0.7334, 0.1594, 0.9019], ["O", 0.6856, 0.683, 0.9977], ["O", 0.6953, 0.5731, 0.7619], ["O", 0.4302, 0.6847, 0.2256], ["Sc", 0.6509, 0.4913, 0.0788], ["Sc", 0.5579, 0.7637, 0.1331], ["O", 0.423, 0.656, 0.4482], ["O", 0.8576, 0.6709, 0.888], ["Sc", 0.3289, 0.3876, 0.1986], ["Sc", 0.6467, 0.0303, 0.8313], ["B", 0.8337, 0.8846, 0.4272], ["Sc", 0.9451, 0.453, 0.474], ["Sc", 0.4866, 0.2736, 0.3947], ["B", 0.065, 0.032, 0.8005], ["O", 0.7641, 0.9727, 0.3961], ["B", 0.3401, 0.0656, 0.4865], ["B", 0.4506, 0.919, 0.9683], ["B", 0.4064, 0.5133, 0.0321], ["O", 0.6124, 0.3847, 0.3339], ["O", 0.0535, 0.4165, 0.0059], ["O", 0.603, 0.9323, 0.6638], ["O", 0.0079, 0.6736, 0.2347], ["O", 0.5554, 0.774, 0.5415], ["O", 0.3839, 0.074, 0.5962], ["B", 0.2428, 0.1625, 0.1191], ["O", 0.6299, 0.1511, 0.1699], ["O", 0.7846, 0.9034, 0.8408], ["O", 0.9814, 0.3801, 0.8124], ["Sc", 0.2957, 0.7138, 0.1007], ["O", 0.5215, 0.2375, 0.0178], ["B", 0.8137, 0.8953, 0.1345], ["O", 0.7814, 0.3621, 0.7066], ["O", 0.1053, 0.5021, 0.2872], ["B", 0.5284, 0.6624, 0.5051], ["O", 0.0044, 0.6269, 0.6909], ["O", 0.2239, 0.2685, 0.0913], ["O", 0.4135, 0.8484, 0.0581], ["Sc", 0.6809, 0.7423, 0.8212], ["Sc", 0.5745, 0.1075, 0.5913], ["B", 0.8007, 0.6485, 0.9901], ["B", 0.0751, 0.402, 0.7237], ["O", 0.459, 0.6285, 0.0054], ["O", 0.3107, 0.7183, 0.9004], ["O", 0.9244, 0.255, 0.9588], ["Sc", 0.9371, 0.8417, 0.9107], ["O", 0.3982, 0.4419, 0.9304], ["B", 0.5299, 0.2066, 0.1285], ["Sc", 0.4973, 0.3038, 0.8582], ["O", 0.8335, 0.5513, 0.5636], ["O", 0.0264, 0.6249, 0.4395], ["Sc", 0.8506, 0.9585, 0.6705], ["Sc", 0.8086, 0.6612, 0.2547], ["O", 0.9666, 0.8235, 0.7102], ["O", 0.2273, 0.7864, 0.2641], ["Sc", 0.5105, 0.5393, 0.3244], ["B", 0.6341, 0.8304, 0.6112], ["O", 0.0451, 0.9779, 0.907], ["O", 0.3286, 0.9601, 0.4269], ["O", 0.3286, 0.1625, 0.4151], ["O", 0.9731, 0.0827, 0.7413], ["O", 0.4772, 0.4614, 0.1286], ["Sc", 0.374, 0.7966, 0.3541], ["O", 0.2847, 0.5228, 0.0812], ["B", 0.4254, 0.69, 0.8989], ["O", 0.0297, 0.4007, 0.6164], ["Sc", 0.3431, 0.094, 0.769], ["O", 0.0026, 0.0052, 0.2427], ["O", 0.7473, 0.1024, 0.6761], ["Sc", 0.6478, 0.0046, 0.2783], ["O", 0.8447, 0.5848, 0.0808], ["O", 0.0858, 0.7432, 0.8493], ["O", 0.6461, 0.6139, 0.2209], ["Sc", 0.9893, 0.4972, 0.1531], ["O", 0.1803, 0.4195, 0.7661], ["Sc", 0.8449, 0.2177, 0.778], ["O", 0.5092, 0.723, 0.825], ["O", 0.3228, 0.2424, 0.8509], ["B", 0.056, 0.6049, 0.3268], ["O", 0.5, 0.9058, 0.2634], ["Sc", 0.8642, 0.5135, 0.7338], ["O", 0.568, 0.9352, 0.959], ["O", 0.9041, 0.835, 0.0884], ["O", 0.4379, 0.2236, 0.21], ["O", 0.753, 0.3604, 0.1194], ["O", 0.871, 0.488, 0.2909], ["Sc", 0.393, 0.0529, 0.2856], ["B", 0.9129, 0.0731, 0.2154], ["Sc", 0.6761, 0.4115, 0.5677], ["B", 0.6264, 0.4805, 0.7995], ["O", 0.7194, 0.8423, 0.183], ["B", 0.0273, 0.7266, 0.7491], ["O", 0.3679, 0.965, 0.8932], ["O", 0.2617, 0.0602, 0.1532], ["Sc", 0.0778, 0.8483, 0.1984], ["O", 0.5686, 0.2736, 0.5465], ["O", 0.8165, 0.3382, 0.4645], ["O", 0.1779, 0.0179, 0.7629], ["Sc", 0.9095, 0.7156, 0.5536], ["B", 0.987, 0.35, 0.9336], ["O", 0.5557, 0.422, 0.7256], ["O", 0.3825, 0.4168, 0.3512], ["Sc", 0.2391, 0.3799, 0.9204], ["O", 0.5478, 0.097, 0.3933], ["O", 0.1579, 0.8213, 0.0526]]}, "structure_after_r2scan": {"lattice_angstrom": [[11.469, 0.339, 0.379], [0.339, 11.249, 0.056], [0.379, 0.056, 11.542]], "sites_fractional": [["O", 0.5203, 0.1415, 0.7668], ["Sc", 0.7709, 0.3413, 0.2943], ["Sc", 0.2092, 0.8637, 0.8876], ["O", 0.9173, 0.8964, 0.4999], ["O", 0.76, 0.7809, 0.6412], ["O", 0.6301, 0.4328, 0.9138], ["O", 0.8372, 0.7661, 0.3795], ["Sc", 0.7649, 0.2063, 0.0596], ["O", 0.5983, 0.5646, 0.4962], ["O", 0.8107, 0.0191, 0.1497], ["O", 0.8705, 0.1935, 0.2195], ["O", 0.7236, 0.166, 0.9007], ["O", 0.6866, 0.6745, 0.0029], ["O", 0.699, 0.571, 0.7691], ["O", 0.4263, 0.6897, 0.2317], ["Sc", 0.6262, 0.498, 0.0746], ["Sc", 0.5565, 0.7713, 0.1425], ["O", 0.4334, 0.6799, 0.458], ["O", 0.859, 0.6686, 0.8846], ["Sc", 0.3041, 0.4086, 0.2211], ["Sc", 0.6515, 0.0329, 0.8284], ["B", 0.8333, 0.8817, 0.423], ["Sc", 0.9517, 0.4383, 0.4658], ["Sc", 0.4758, 0.2821, 0.4061], ["B", 0.0674, 0.0304, 0.794], ["O", 0.7498, 0.9675, 0.4051], ["B", 0.3367, 0.0738, 0.4988], ["B", 0.4537, 0.9105, 0.9611], ["B", 0.395, 0.5119, 0.0397], ["O", 0.6045, 0.3841, 0.3398], ["O", 0.0491, 0.406, 0.9902], ["O", 0.6098, 0.9283, 0.6738], ["O", 0.0275, 0.6586, 0.2243], ["O", 0.5787, 0.7779, 0.5429], ["O", 0.3892, 0.076, 0.601], ["B", 0.2448, 0.1798, 0.1258], ["O", 0.617, 0.1499, 0.1721], ["O", 0.7946, 0.904, 0.8363], ["O", 0.9807, 0.371, 0.8023], ["Sc", 0.2974, 0.7235, 0.1061], ["O", 0.5062, 0.2334, 0.025], ["B", 0.8127, 0.8953, 0.1355], ["O", 0.7864, 0.3608, 0.6967], ["O", 0.1211, 0.4772, 0.2769], ["B", 0.5394, 0.6726, 0.5084], ["O", 0.0107, 0.6192, 0.687], ["O", 0.2213, 0.2887, 0.1018], ["O", 0.4173, 0.8505, 0.0598], ["Sc", 0.6817, 0.7473, 0.8284], ["Sc", 0.5769, 0.103, 0.5897], ["B", 0.8057, 0.6443, 0.9906], ["B", 0.0792, 0.3915, 0.7122], ["O", 0.4612, 0.6209, 0.0092], ["O", 0.315, 0.7145, 0.9067], ["O", 0.9138, 0.2546, 0.9539], ["Sc", 0.9398, 0.8346, 0.9072], ["O", 0.3874, 0.444, 0.937], ["B", 0.516, 0.2104, 0.1368], ["Sc", 0.4972, 0.3028, 0.8658], ["O", 0.8464, 0.5529, 0.5556], ["O", 0.0421, 0.6096, 0.4281], ["Sc", 0.8658, 0.957, 0.6646], ["Sc", 0.8058, 0.6548, 0.2512], ["O", 0.9893, 0.8226, 0.694], ["O", 0.2185, 0.7972, 0.2674], ["Sc", 0.5053, 0.5452, 0.3358], ["B", 0.6506, 0.828, 0.6154], ["O", 0.0393, 0.9729, 0.8979], ["O", 0.3209, 0.9693, 0.4393], ["O", 0.3182, 0.1753, 0.432], ["O", 0.9793, 0.0822, 0.7316], ["O", 0.4612, 0.4567, 0.1342], ["Sc", 0.3604, 0.8064, 0.3573], ["O", 0.2745, 0.5399, 0.093], ["B", 0.4308, 0.683, 0.9034], ["O", 0.0369, 0.3902, 0.6065], ["Sc", 0.3467, 0.0942, 0.7743], ["O", 0.992, 0.0066, 0.2425], ["O", 0.7519, 0.1008, 0.676], ["Sc", 0.6402, 0.0053, 0.2848], ["O", 0.8614, 0.5919, 0.0802], ["O", 0.0923, 0.7338, 0.8404], ["O", 0.6446, 0.6127, 0.2248], ["Sc", 0.0023, 0.4934, 0.1429], ["O", 0.1809, 0.407, 0.7547], ["Sc", 0.8441, 0.2163, 0.7749], ["O", 0.5144, 0.7156, 0.827], ["O", 0.3222, 0.2414, 0.8622], ["B", 0.0715, 0.5885, 0.3154], ["O", 0.492, 0.9121, 0.2648], ["Sc", 0.867, 0.511, 0.7227], ["O", 0.5729, 0.916, 0.942], ["O", 0.9074, 0.8344, 0.0869], ["O", 0.4252, 0.2345, 0.2243], ["O", 0.7357, 0.3679, 0.1194], ["O", 0.8819, 0.4831, 0.2818], ["Sc", 0.3827, 0.0669, 0.2952], ["B", 0.902, 0.0755, 0.2114], ["Sc", 0.6729, 0.4056, 0.569], ["B", 0.6282, 0.479, 0.8029], ["O", 0.7172, 0.8419, 0.183], ["B", 0.0391, 0.7193, 0.74], ["O", 0.3701, 0.9571, 0.8906], ["O", 0.2646, 0.075, 0.1606], ["Sc", 0.0686, 0.8458, 0.1985], ["O", 0.5661, 0.2728, 0.5494], ["O", 0.816, 0.3386, 0.457], ["O", 0.1849, 0.0204, 0.7633], ["Sc", 0.9276, 0.7104, 0.5445], ["B", 0.9814, 0.3433, 0.9224], ["O", 0.5597, 0.425, 0.7305], ["O", 0.3735, 0.4349, 0.3651], ["Sc", 0.2325, 0.385, 0.9147], ["O", 0.5367, 0.0994, 0.3989], ["O", 0.1589, 0.8301, 0.0517]]}, "run_times": ["r²SCAN and HSE06 on the channel's crystal in our DFT code (4 atoms): 11 s on 16 vCPUs (Intel Xeon).", "melt, quench and vibrations of the glass with PET-MAD, 6 runs (115 atoms): 1,455 to 3,035 s each on 4 vCPUs (AMD EPYC, Intel Xeon).", "r²SCAN relaxation of the glass in our DFT code, 6 runs (115 atoms): 181 to 1,124 s each on 16 vCPUs (AMD EPYC, Intel Xeon).", "levels of the glass in our DFT code, once with HSE06 and twice with dielectric-dependent PBE0, 6 runs (115 atoms): 339 to 747 s each on 16 vCPUs (AMD EPYC, Intel Xeon).", "melt and quench of the insulator on the channel with PET-MAD, 10 runs (302 atoms): 718 to 1,752 s each on 16 vCPUs (AMD EPYC, Intel Xeon).", "r²SCAN relaxation of the stack in our DFT code, 10 runs (392 atoms): 630 to 1,550 s each on 16 vCPUs (Intel Xeon)."]}